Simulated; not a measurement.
{"formula": "La2Pd2In", "space_group": "Immm", "property": "Bader charges", "method": {"name": "r²SCAN, with Bader's analysis of the density", "program": "our DFT code", "known_error": "In our tests on over 100 crystals, our DFT code's and VASP's mean charges of an element differed by 0.01 e in the median, and by about 0.3 e at most, in perchlorates, where our DFT code's match a calculation with all the electrons."}, "notes": ["A Bader charge is not an oxidation state: in a salt it's usually smaller, and in an alloy it also counts how the atoms share the space.", "Our own script averages the atoms' charges, and gives any maximum of the density on a bond between two like atoms of a non-metal or metalloid to those atoms.", "Electrons between the atoms, as in an electride, count as an atom's unless the density has a maximum there."], "caution": "The crystal's structure or ground state is in some doubt; see the notes after the results.", "structure": {"cell": {"a": 4.702, "b": 6.04, "c": 8.651}, "sites": [["La", "4i", 0, 0, 0.295], ["Pd", "4g", 0, 0.2724, 0], ["In", "2b", 0, 0.5, 0.5]], "relaxed_in": "r²SCAN", "starting_structure": "a guess, made by putting other elements into a known structure and scaling its cell"}, "values": {"mean_charges_e": {"La": 1.38, "Pd": -1.1, "In": -0.56}, "mean_basin_volumes_Å3": {"La": 23.4, "Pd": 24.3, "In": 27.4}}, "ground_state": {"method": "r²SCAN", "program": "our DFT code", "energy_above_hull_meV_per_atom": 46, "magnetic_order": "none"}, "notes_on_the_results": {"notes": ["The remaining notes are on the crystal's structure and ground state.", "The crystal lies 46 meV per atom above another structure of this formula, one from the Materials Project in space group P4/mbm."]}, "run_times": {"this_property": ["Our DFT code, r²SCAN single point with Bader charges (5 atoms, 768 k-points): 39 s on 4 vCPUs (Intel Xeon)."]}}